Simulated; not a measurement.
{"material": "amorphous Hf₆₈Al₂₀Zr₁₂ oxynitride with 28% N", "nominal_atomic_percent": {"Al": 7.5, "Hf": 25.5, "N": 17.5, "O": 45.0, "Zr": 4.5}, "how_its_cells_were_made": "The learned potential PET-MAD-S 1.6 cooled 6 melts of about 100 atoms (starting temperature 4200 to 4500 K) at 93 to 99 K/ps, with its pressure corrected to DFT's, to 45% of their starting temperature, and then to 300 K in a few ps. VASP, in r²SCAN+rVV10 without spin, then relaxed each glass's atoms and volume at 0 K. Springs kept the hot anions from pairing. So fast a quench leaves more disorder than a real glass has, and the composition may really crystallise or unmix.", "cell": "Number 2 of 6. One cell's values scatter about the glass's.", "atoms_in_the_cell": {"Al": 8, "Hf": 26, "N": 18, "O": 45, "Zr": 4}, "structure": {"method": "A learned potential's quench, last relaxed in r²SCAN+rVV10 by our DFT code.", "cubic_cell_side_angstrom": 10.721, "positions_angstrom": {"Al": [[6.34, 0.05, 1.97], [2.63, 7.11, 4.15], [9.63, 2.84, 2.78], [6.21, 4.95, 10.17], [5.52, 8.17, 2.51], [3.25, 9.13, 0.44], [7.58, 1.39, 4.79], [2.5, 1.59, 0.6]], "Hf": [[0.44, 2.08, 8.99], [4.34, 0.88, 3.93], [4.82, 6.19, 7.7], [10.53, 1.39, 5.82], [0.83, 0.09, 2.55], [4.73, 9.96, 7.14], [7.77, 5.64, 2.5], [8.1, 0.43, 7.95], [9.01, 4.07, 6.03], [3.27, 6.22, 1.26], [5.07, 3.43, 1.84], [3.11, 4.03, 9.68], [8.14, 2.7, 10.25], [1.95, 4.32, 6.45], [1.23, 6.56, 8.85], [1.82, 9.37, 5.86], [1.21, 9.71, 8.96], [8.31, 6.56, 9.21], [5.9, 8.67, 9.89], [0.27, 5.83, 3.58], [5.47, 1.13, 9.76], [4.64, 5.03, 4.46], [2.11, 3.23, 3.51], [6.99, 7.56, 5.54], [0.39, 7.98, 0.98], [10.07, 7.04, 6.28]], "N": [[9.9, 9.3, 2.08], [8.26, 6.95, 7.24], [0.42, 3.98, 2.61], [9.3, 5.61, 4.65], [1.87, 5.47, 10.59], [6.16, 4.57, 3.07], [0.29, 5.45, 7.17], [6.42, 10.16, 8.55], [4.51, 10.24, 10.53], [1.23, 2.81, 5.31], [2.35, 5.29, 4.58], [0.41, 10.49, 4.53], [8.6, 0.31, 5.93], [7.08, 2.07, 8.51], [9.04, 2.58, 4.52], [2.48, 1.37, 2.46], [5.53, 6.22, 5.86], [2.06, 8.15, 10.09]], "O": [[4.67, 8.17, 8.19], [4.07, 4.06, 6.32], [2.02, 3.1, 8.23], [6.79, 9.16, 1.3], [3.23, 8.14, 5.43], [2.72, 9.76, 7.64], [9.88, 2.67, 7.34], [0.6, 8.25, 7.5], [6.9, 7.38, 3.39], [6.16, 6.58, 9.25], [10.37, 9.23, 10.21], [10.24, 6.47, 10.03], [0.84, 7.59, 4.77], [7.2, 6.02, 0.7], [1.59, 0.61, 10.11], [5.87, 1.46, 5.32], [7.58, 0.3, 3.32], [5.11, 4.26, 8.68], [1.73, 6.99, 2.43], [3.33, 0.02, 5.39], [10.0, 3.44, 9.9], [4.5, 7.86, 0.93], [3.94, 2.35, 10.64], [4.22, 6.87, 3.22], [6.03, 9.2, 5.83], [7.12, 3.82, 6.23], [1.94, 9.4, 1.62], [4.14, 2.95, 3.96], [8.73, 3.78, 1.55], [7.84, 4.6, 9.38], [4.58, 5.07, 0.24], [7.99, 8.46, 9.94], [8.9, 8.23, 5.0], [5.44, 1.52, 2.24], [3.29, 4.43, 2.2], [0.42, 0.44, 7.58], [6.32, 3.25, 0.22], [10.01, 6.33, 1.86], [1.51, 2.98, 0.06], [10.11, 1.33, 1.97], [4.55, 1.25, 7.9], [2.89, 5.65, 8.12], [7.24, 0.81, 0.46], [5.04, 9.85, 3.01], [9.29, 0.88, 9.63]], "Zr": [[9.11, 9.84, 4.05], [0.08, 4.58, 0.61], [8.72, 9.97, 0.44], [5.59, 2.84, 7.05]]}}, "density": {"method": "The volume that VASP's r²SCAN+rVV10 gave after the learned potential's quench.", "known_error": "It was 4% from the measured density (root mean square) in 45 oxide glasses and dense films.", "g_per_cm3": 8.35}, "thermal_conductivity": {"method": "Calculated by the harmonic theory of Allen and Feldman, in r²SCAN+rVV10 without spin, by our plane-wave PAW DFT code. That relaxed the cell's atoms again at its volume, to 0.003 eV/Å, and found its force constants by perturbation theory, at 500 eV and Γ. They were interpolated to 4×4×4 wavevectors, with the long-ranged forces of the Born charges. A mode's diffusivity sums its couplings to the others by the heat flux, and we gave that sum's delta function a Gaussian's standard deviation of 1.2 meV, which is four spacings of the lower half of the modes. The modes have Bose–Einstein statistics, and the structure is frozen at every temperature. Anharmonicity, the long free paths of sound waves, any electrons' heat and a film's interfaces are left out.", "known_error": "It usually reads low, and it failed its check on films. For about 55 bulk oxide glasses at room temperature, it gave a median 0.8 of the measured value, and 0.65 to 1.1 for eight in ten. About a quarter of those were measured as diffusivities, which we multiplied by our own heat capacities. For 19 oxide and nitride films the median was 0.8 too, but that range was 0.5 to 1.6, and it predicted the changes between one laboratory's films no better than assuming none. In–Zn and In–Ga–Zn oxides read 0.45 to 0.75, and no oxide of Hf or Zr could be checked. Other temperatures are nearly unchecked, and the cold values can be much lower still, as Si₃N₄'s was at 100 K.", "at_300_k_w_per_m_k": 0.792, "along_x_y_and_z_at_300_k_w_per_m_k": [0.776, 0.812, 0.79], "by_temperature_w_per_m_k": {"100 K": 0.37, "150 K": 0.518, "200 K": 0.636, "250 K": 0.726, "300 K": 0.792, "400 K": 0.879, "500 K": 0.928, "600 K": 0.958}}, "dielectric_response": {"method": "Perturbation theory in r²SCAN+rVV10 by our DFT code, on a shifted 2×2×2 mesh, with the ions' part from the harmonic modes at Γ. One soft mode can dominate that part in a cell.", "known_error": "These weren't themselves checked against measurements. In 356 oxide cells both constants were a median 2% above those of a method in VASP, whose static constant erred by about 25% against measured oxides. That one was 1.6 to 1.8 times too high for five of nine films with much La or Zr, and only 0.4 to 0.6 of the four highest measured constants, those of Nb₂O₅, SrTa₂O₆, LaLuO₃ and a bismuth borate.", "electronic_dielectric_constant": 5.04, "static_dielectric_constant": 22.5, "mean_born_charges_e": {"Al": 3.02, "Hf": 4.84, "N": -3.11, "O": -2.54, "Zr": 5.12}}, "run_times": ["r²SCAN+rVV10 relaxation, perturbation theory with a field and Allen–Feldman sums in our DFT code (101 atoms): 762 s on 16 vCPUs (AMD EPYC)."]}